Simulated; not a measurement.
{"formula": "YPd2Zn10", "space_group": "Fmmm", "property": "orbital make-up of the electronic states", "method": {"name": "r²SCAN, with Löwdin's projections of the states", "program": "our DFT code", "known_error": "In our tests on 61 crystals, our DFT code and VASP agreed within 0.05 eV on a centre and 1 point on a share nine times in ten, but another choice of orbitals often changes a share by 10 to 60% of itself, and typically moves a centre by 0.1 eV, or by 0.3 for an early metal's d and 0.7 for a metal's p."}, "notes": ["Our DFT code projects the states on free atoms' orbitals, made orthogonal by Löwdin's method, and our own script averages over energy, so counts and shares are approximate.", "A shell's centre is the mean energy of the middle 80% of its filled states, over all its element's atoms, and its marks are the means around their 10% and 90% points. Its count includes its share of the bonds, so a formally empty shell has one too.", "In our tests against measurement (in arXiv:1505.05245 and arXiv:2007.11150), r²SCAN put the d states of Zn and Cd 1.6 to 3.2 eV too high.", "Energies are from the Fermi level, and states are counted down to −12 eV, or −17 for Y 4d and Zn 3d. A shell may have gaps between its marks, so its centre is a mean and needn't be a level. Weight in a distant band can pull a mark far out, and the centre too.", "Densities of states are of both spins, and are converged to about 5%, except beside narrow peaks and in dips. Those at the Fermi level are averaged over about 0.1 eV, so beside a steep edge they take in its tail.", "The d shell of Y is wide enough to take in part of the neighbours' states, so its weight in the filled states and at the Fermi level can be too high."], "caution": "Some of these results are doubtful; see the notes after them.", "structure": {"cell": {"a": 5.308, "b": 12.292, "c": 12.38}, "sites": [["Y", "4a", 0, 0, 0], ["Pd", "8d", 0.25, 0, 0.25], ["Zn", "8e", 0.25, 0.25, 0], ["Zn", "16m", 0, 0.1088, 0.3923], ["Zn", "16m", 0, 0.1734, 0.1781]], "relaxed_in": "r²SCAN", "starting_structure": "a calculated one from the Alexandria database"}, "values": {"filled_shells": {"Y 4d": {"electrons_per_atom": 2.7, "centre_eV": -2.2, "lower_mark_eV": -6.6, "upper_mark_eV": -0.2}, "Pd 4d": {"electrons_per_atom": 9.5, "centre_eV": -3.4, "lower_mark_eV": -5.4, "upper_mark_eV": -1.8}, "Zn 3d": {"electrons_per_atom": 10.0, "centre_eV": -7.54, "lower_mark_eV": -8.2, "upper_mark_eV": -7.0}}, "states_at_the_fermi_level_per_eV_per_atom": 0.42, "mean_states_per_eV_per_atom_in_ranges_from_the_fermi_level": {"−1.5 to 0 eV": 0.37, "−0.3 to 0 eV": 0.42, "0 to 0.3 eV": 0.36, "0 to 1.5 eV": 0.29}, "shares_at_the_fermi_level_percent": {"Y 4d": 26, "Pd 4d": 10, "Zn 3d": 2, "the rest": 63}, "states_at_the_fermi_level_per_eV_per_atom_of_its_element": {"Y 4d": 1.4, "Pd 4d": 0.27, "Zn 3d": 0.01}}, "ground_state": {"method": "r²SCAN", "program": "our DFT code", "energy_above_hull_meV_per_atom": 68, "magnetic_order": "none"}, "notes_on_the_results": {"notes": ["Within 1.5 eV of the Fermi level the density of states, per eV and atom and averaged over about 0.1 eV, is highest (0.44) at −0.10 eV. Within 1.5 eV of the Fermi level it is lowest (0.21) at +1.00 eV.", "The rest of the states lies in shells that aren't named, such as most elements' outer s, or in no orbital, as between the atoms. At the Fermi level it is so large that the named shells are a poor description. Most metals' empty p shells aren't projected on, so their neighbours' counts and shares take in part of that weight."]}, "run_times": {"this_property": ["Our DFT code, r²SCAN single point with density of states (13 atoms, 8×8×8 k-mesh, 15×15×15 k-mesh for the density of states): 63 s on 16 vCPUs (AMD EPYC)."]}}